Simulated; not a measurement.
{"what": "The least recoil energy that knocks GeH₂SiF₃ off a surface, as in sputtering and in the ion step of plasma atomic layer etching", "surface": "Si₀.₅Ge₀.₅(100)-(2×1), with one H on each dimer atom, then modified (added HF: 6 in the cell, or 4.9 per nm²)", "kick": "It's given to the group GeH₂SiF₃, led by its Ge, along the outward normal. All its atoms get the same velocity, whereas a real collision usually hits one. Of a recoil of the Ge alone, only 45% would be the motion of the group as a whole, so its threshold could be quite different.", "series": "Other records change the material, its ending, the modifier, its coverage, the kicked atoms or the angle.", "method": "Born–Oppenheimer molecular dynamics in plane-wave PAW DFT, with r²SCAN in VASP, a cutoff of 400 eV and no dipole correction. It has a shifted 2×2 mesh, Gaussian smearing of 0.08 eV, whose free energy it follows, and the PAW files F, Ge, H and Si.", "search": "The kicked atoms are given one common velocity, and the rest start still, at 0 K. Velocity Verlet moves them on VASP's forces, with no thermostat and a time step that keeps each move under about 0.1 Å. As bonds stretch, the electrons are solved again from spin-polarised starts, and a lower state is taken. A trial near the threshold then goes back to about where that state became the lower. The energy that it still gains is added to the outward motion of the kicked atoms and their ligands. A trial ends once the leading atom has turned back, or has come clear, with whatever it carries, by 2.5 Å more than the covalent radii's sum and at least 4 Å, or by 0.8 Å less once it's over the whole slab and pulled by under 0.2 eV/Å. One that does neither in 1.6 ps or 700 steps, or that nears the slab's next image, counts as not leaving. One that is clear counts as leaving if it has energy to spare. That is its kinetic energy along the normal, less the binding that remains and the numerical drift of the total energy, of which a hot molecule, or one with atoms that weren't kicked, is charged only its rise's share. The binding comes from the slab and the fragment calculated apart, each neutral and as it stands. Kicks are tried until one that takes it off and one that doesn't lie within 6%. That assumes that a stronger kick never does less, which can fail where the atom runs into others or can take them with it. Where that seemed likely, a weaker kick was tried too.", "limits": "This is one site and one direction, and counts only the first flight. What leaves is taken to be neutral, and the electrons stay in their lowest state that was found. Their total spin is free to change, which a real flight may be too quick for, and would then cost more. There are no vibrations, which would spread the threshold, and no spin–orbit coupling, which would lower it for a heavy open-shell atom. It isn't the ion energy at which sputtering begins, since an ion passes on only part of its energy, and that has to be turned outwards.", "check_against_measurements": "Three thresholds in r²SCAN were checked against electron-beam damage. A threshold's largest part is the energy to free an atom, which was checked by 24 elements' cohesive energies, without zero-point or spin–orbit terms. In r²SCAN those are a mean of 0.36 eV (6%) off, and the differences between elements 0.51 eV (25%), of which 94% have the right sign. The three thresholds meet the marks that were set beforehand, and those differences miss theirs, of 20%. Neither check has a surface of this sort, so it's unchecked.", "slab": "F₆Ge₂₈H₃₀Si₂₈, over 122 Å². The slab was cut from the bulk crystal, with 7 atomic layers and an H-capped back. The lowest 2 layers and their H are held. Of the surface before its modification: The alloy is one random arrangement, with each layer half Ge and every dimer Si–Ge, whereas Ge gathers at a real face. The modified layer is the lowest, in r²SCAN+rVV10 in our DFT code, of those that learned potentials proposed after 8,206 trial structures. A plasma leaves a layer that is less ordered, and often thicker. Its lattice is r²SCAN+rVV10's, from our DFT code. Its free atoms were relaxed in r²SCAN in VASP, to a largest force of 0.04 eV/Å.", "threshold_in_r²SCAN": {"eV": 4.44, "between_eV": [4.368, 4.507], "found": "as the middle of those two kicks, to within 1.6%", "the_Ge_leaves_just_above_it_as": "GeH₂SiF₃", "ratio_to_the_frozen_removal_energy": 1.58, "note": "After a kick of 4.368 eV, GeH₂SiF₃ turns back, with any bonds to the slab stretched far or broken. It then still has 0.6 eV of sideways motion, and wasn't followed further, so it might bounce off, and a kick under this threshold remove it in the end."}, "the_kicked_atoms": {"about": "In r²SCAN, before the kick. Bonds are judged by distance, up to 1.25 times the covalent radii's sum, but none is counted between a compound's cations, and only one for an H on a non-metal. Bader's charges scatter by about 0.1 e between like atoms, and divide a bond between the host's own atoms unreliably.", "kicked_mass_Da": 159.7, "depth_of_the_Ge_under_the_highest_atom_Å": 1.66, "bonds_to_the_rest_Å": {"Ge–Si": [2.38]}, "bonds_within_the_group_Å": {"Ge–Si": [2.35], "Ge–H": [1.53, 1.53], "Si–F": [1.58, 1.59, 1.59]}, "Bader_charges_e": {"the_kicked_Ge": 0.42, "the_whole_group": -0.18, "mean_of_the_atoms_that_hold_it": {"Si": 0.22}}, "the_slab's_gap_on_these_k_points_eV": 1.93}, "frozen_removal_energy": {"about": "The energy to take the kicked atoms far away with every atom frozen, theirs and the slab's, as single points on the r²SCAN structure. The slab and the free atoms are each neutral, and each the lowest that a few starting spins led to. The other methods start from r²SCAN's electronic states, and only rVV10 has long-range dispersion. Nothing relaxes, so it's more than a desorption energy.", "eV": {"r²SCAN": 2.81, "r²SCAN+rVV10": 3.1, "PBEsol": 2.89, "RPBE": 2.28, "HSE06": 2.74}, "the_methods": "agree that it costs energy", "spread_eV": 0.82, "spread_%_of_r²SCAN's": 29.2, "moments_in_r²SCAN_μB": {"free GeH₂SiF₃": 1, "the slab that is left": 1.0}}, "trials_in_r²SCAN": [{"kick_eV": 4.234, "outcome": "the Ge turned back", "after_fs": 286, "steps_calculated": 191, "highest_rise_of_the_group's_centre_Å": 2.62, "drift_of_the_total_energy_%_of_the_kick": 4.4}, {"kick_eV": 4.368, "outcome": "the Ge turned back, while still moving fast sideways", "after_fs": 301, "steps_calculated": 201, "highest_rise_of_the_group's_centre_Å": 2.74, "drift_of_the_total_energy_%_of_the_kick": 4.5}, {"kick_eV": 4.507, "outcome": "GeH₂SiF₃ leaves", "after_fs": 855, "steps_calculated": 570, "highest_rise_of_the_group's_centre_Å": 4.91, "binding_that_remains_eV": 0.06, "spare_eV": 0.24, "gained_by_changes_of_spin_state_eV": 0.02, "drift_of_the_total_energy_%_of_the_kick": 7.4}, {"kick_eV": 4.755, "outcome": "GeH₂SiF₃ leaves", "after_fs": 399, "steps_calculated": 268, "highest_rise_of_the_group's_centre_Å": 3.81, "binding_that_remains_eV": 0.05, "spare_eV": 0.07, "gained_by_changes_of_spin_state_eV": 0.04, "drift_of_the_total_energy_%_of_the_kick": 4.3}, {"kick_eV": 5.017, "outcome": "GeH₂SiF₃ leaves", "after_fs": 339, "steps_calculated": 228, "highest_rise_of_the_group's_centre_Å": 4.15, "kinetic_energy_along_the_normal_eV": 0.48, "binding_that_remains_eV": 0.03, "spare_eV": 0.41, "gained_by_changes_of_spin_state_eV": 0.04, "drift_of_the_total_energy_%_of_the_kick": 4.1}, {"kick_eV": 5.293, "outcome": "GeH₂SiF₃ leaves", "after_fs": 300, "steps_calculated": 200, "highest_rise_of_the_group's_centre_Å": 4.26, "kinetic_energy_along_the_normal_eV": 0.83, "binding_that_remains_eV": 0.03, "spare_eV": 0.76, "gained_by_changes_of_spin_state_eV": 0.03, "drift_of_the_total_energy_%_of_the_kick": 3.3}], "the_slowest_flight_that_left": {"about": "In r²SCAN, after the kick of 4.507 eV. The rise, the kinetic energy and the pull are along the normal, for the centre of mass of the kicked atoms with any ligands that hung on them, less any that have broken away. Their moment is that within the PAW spheres, which hold only part of it.", "columns": ["fs", "rise_Å", "kinetic_energy_eV", "the_cell's_potential_energy_eV", "pull_back_eV_per_Å", "moment_μB"], "rows": [[22.3, 0.51, 3.93, 0.49, 1.69, 0.0], [47.8, 1.03, 2.99, 1.17, 1.81, 0.0], [76.3, 1.52, 2.07, 1.89, 1.8, 0.0], [110.8, 2.01, 1.24, 2.44, 1.6, 0.0], [161.8, 2.51, 0.47, 2.78, 1.38, 0.0], [404.8, 3.0, 0.0, 3.06, 0.11, 0.42], [625.3, 3.5, 0.19, 3.53, -0.44, 0.42], [712.3, 4.01, 0.33, 3.32, -0.03, 0.46], [790.3, 4.5, 3.36, 0.02, 0.43]], "hardest_pull_eV_per_Å": 1.9, "at_a_rise_of_Å": 1.06, "as_GeH₂SiF₃_comes_clear": {"angle_from_the_normal_deg": 48, "kinetic_energy_of_its_sideways_motion_eV": 0.4, "kinetic_energy_of_its_rotation_and_vibration_eV": 0.22, "kinetic_energy_of_the_slab_eV": 0.47, "largest_move_of_an_atom_of_the_slab_Å": 0.76}}, "tests_of_the_method": {"The frozen removal energy in r²SCAN on a Γ-centred 3×3 mesh": {"eV": 2.81, "difference_eV": 0.0, "difference_%": -0.1}}, "structure": {"about": "In Å, with atoms counted from 0.", "cell": [[11.067, 0.0, 0.0], [0.0, 11.067, 0.0], [0.0, 0.0, 27.0]], "symbols": ["Si", "Si", "Ge", "Si", "Ge", "Si", "Ge", "Ge", "Ge", "Si", "Ge", "Si", "Si", "Si", "Ge", "Ge", "H", "H", "H", "H", "H", "H", "H", "H", "H", "H", "H", "H", "H", "H", "H", "H", "Si", "Ge", "Ge", "Si", "Ge", "Si", "Si", "Ge", "Si", "Ge", "Si", "Ge", "Si", "Ge", "Ge", "Si", "Ge", "Si", "Si", "Ge", "Si", "Ge", "Ge", "Si", "Si", "Si", "Ge", "Ge", "Ge", "Si", "Si", "Si", "Ge", "Ge", "F", "H", "H", "H", "H", "H", "H", "H", "F", "Si", "Ge", "Si", "Ge", "Si", "H", "H", "H", "H", "F", "H", "F", "F", "F", "Ge", "H", "H"], "positions": [[8.3, 5.533, 2.959], [0.0, 8.3, 2.959], [8.3, 0.0, 2.959], [0.0, 2.767, 2.959], [2.767, 5.533, 2.959], [5.533, 8.3, 2.959], [2.767, 0.0, 2.959], [5.533, 2.767, 2.959], [9.683, 4.15, 4.343], [1.383, 6.917, 4.343], [9.683, 9.683, 4.343], [1.383, 1.383, 4.343], [4.15, 4.15, 4.343], [6.917, 6.917, 4.343], [4.15, 9.683, 4.343], [6.917, 1.383, 4.343], [7.483, 4.721, 2.046], [9.133, 6.326, 2.044], [0.831, 9.102, 2.049], [10.237, 7.505, 2.044], [7.467, 10.225, 2.018], [9.121, 0.841, 2.006], [10.257, 1.954, 2.036], [0.807, 3.582, 2.037], [3.584, 6.371, 2.0], [1.93, 4.685, 2.029], [6.342, 9.119, 2.042], [4.724, 7.488, 2.036], [1.928, 10.234, 2.017], [3.598, 0.842, 2.015], [6.372, 3.599, 2.017], [4.704, 1.916, 2.021], [0.025, 5.561, 5.712], [2.704, 8.313, 5.754], [11.111, 0.018, 5.772], [2.748, 2.788, 5.688], [5.557, 5.492, 5.728], [8.292, 8.259, 5.69], [5.526, 11.065, 5.709], [8.294, 2.786, 5.783], [1.369, 4.166, 7.043], [4.115, 6.878, 7.105], [1.406, 9.712, 7.215], [4.137, 1.379, 7.086], [6.926, 4.161, 7.195], [9.672, 6.912, 7.143], [6.889, 9.627, 7.049], [9.721, 1.422, 7.096], [2.707, 5.505, 8.534], [5.524, 8.211, 8.447], [2.919, 10.975, 8.529], [5.529, 2.751, 8.56], [8.272, 5.532, 8.56], [11.033, 8.373, 8.61], [8.318, 11.074, 8.379], [-0.026, 2.858, 8.384], [6.862, 6.909, 9.844], [4.299, 9.6, 9.85], [6.936, 1.274, 9.923], [9.628, 4.053, 9.879], [1.425, 6.996, 9.981], [3.919, 1.557, 13.635], [5.657, 5.473, 11.26], [6.05, -0.585, 11.128], [8.718, 2.244, 11.226], [5.586, -0.09, 13.412], [3.265, 1.628, 15.076], [5.111, -1.338, 14.167], [8.271, 2.751, 12.611], [6.642, 4.545, 11.871], [3.414, 7.843, 12.496], [10.478, 4.886, 10.851], [0.858, 2.052, 9.262], [6.845, 0.459, 14.094], [4.496, 3.009, 13.332], [9.613, 9.824, 9.917], [7.807, 8.754, 11.07], [8.549, 8.027, 13.19], [2.755, 8.521, 11.286], [-0.77, 11.481, 11.458], [0.604, 6.176, 10.988], [0.617, 11.955, 11.269], [2.153, 11.772, 9.518], [-0.899, 10.938, 12.838], [2.718, 1.32, 12.621], [1.796, 9.6, 11.828], [8.396, 9.099, 14.351], [10.085, 7.621, 13.147], [7.775, 6.729, 13.682], [4.141, 4.164, 9.961], [3.246, 3.267, 10.84], [4.974, 6.221, 12.343]], "held_atoms": [0, 1, 2, 3, 4, 5, 6, 7, 8, 9, 10, 11, 12, 13, 14, 15, 16, 17, 18, 19, 20, 21, 22, 23, 24, 25, 26, 27, 28, 29, 30, 31], "kicked_atoms": [65, 61, 66, 74, 84, 67, 73], "direction_of_the_kick": [0, 0, 1], "moves_of_over_0.2_Å_by_the_end_of_the_trial_at_4.507_eV": {"Si 61": [4.11, -5.11, 4.81], "Ge 65": [1.27, -1.32, 4.98], "F 66": [3.91, -6.52, 3.21], "H 67": [2.07, 0.64, 5.55], "H 70": [0.2, 0.05, 0.04], "H 73": [-1.49, -2.04, 4.06], "F 74": [4.75, -6.67, 4.1], "Si 75": [-0.08, -0.05, 0.2], "Ge 76": [-0.06, -0.11, 0.28], "Si 77": [-0.3, -0.21, 0.39], "Ge 78": [0.13, 0.11, 0.11], "F 84": [5.85, -4.91, 7.33], "H 85": [0.19, 0.11, 0.2], "F 86": [-0.46, -0.36, 0.48], "F 87": [-0.28, -0.1, 0.6], "F 88": [-0.33, -0.26, 0.2]}}, "run_times": ["r²SCAN relaxation in VASP (92 atoms): 892 s on 32 vCPUs (AMD EPYC).", "single point in VASP (r²SCAN), 8 runs (85 to 92 atoms): 89 to 530 s each on 32 vCPUs (AMD EPYC, Intel Xeon).", "single points of a free atom or molecule in VASP, in several spin states (r²SCAN), 5 runs (7 atoms): 70 to 109 s each on 16 vCPUs (AMD EPYC).", "a leg of a r²SCAN trajectory in VASP, 21 runs (92 atoms): 1,859 to 5,048 s each on 32 vCPUs (AMD EPYC, Intel Xeon).", "single points in VASP (r²SCAN, r²SCAN+rVV10, PBEsol, RPBE), 2 runs (85 to 92 atoms): 174 to 377 s each on 32 vCPUs (AMD EPYC, Intel Xeon).", "single points of a free atom or molecule in VASP, in several spin states (r²SCAN, r²SCAN+rVV10, PBEsol, RPBE) (7 atoms): 153 s on 16 vCPUs (AMD EPYC).", "r²SCAN single point in VASP, with Bader's charges by critic2 (92 atoms): 140 s on 32 vCPUs (AMD EPYC).", "single points in VASP (r²SCAN, HSE06), 2 runs (85 to 92 atoms): 974 to 1,908 s each on 32 vCPUs (AMD EPYC).", "single points of a free atom or molecule in VASP, in several spin states (r²SCAN, HSE06) (7 atoms): 117 s on 16 vCPUs (AMD EPYC)."]}